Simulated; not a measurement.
{"formula": "Cs4KCr3Cl12", "space_group": "I4/mmm", "property": "effective masses", "method": {"name": "r²SCAN+U+rVV10 without spin–orbit coupling or phonons, as the bare bands' conductivity masses, averaged over each edge's carriers at 300 K", "program": "The DFT code and BoltzTraP2 26.3.1", "known_error": "We have no test on magnets, whose masses depend strongly on the functional and the U."}, "notes": ["A carrier's mass is the harmonic mean over directions.", "The distance to the next band is the least at one k-point, among the states within 0.1 eV of the edge.", "A density-of-states mass is that of one band with both spins which would hold as many carriers.", "The moments are held in their order, which a real crystal may have lost at 300 K. Another order, even of nearly the same energy, can halve or double a heavy mass.", "The calculated cell is nearly 4 copies of a smaller one. That folds the bands, so the next band can be the same one, brought from another wavevector.", "These masses can depend strongly on the U, and with the same U two codes differed by a quarter in one of our tests. Real carriers in such a crystal may hop as small polarons, which are left out.", "The remaining notes are on the crystal's structure and ground state.", "In our tests on five chlorides and bromides, the gap in r²SCAN with a U was up to 1.5 eV too narrow.", "r²SCAN+U+rVV10 can choose the wrong magnetic order, or give one to a crystal that really has none.", "With a U, an order of the d orbitals can distort a crystal far more than it really does."], "caution": "Some of these results are doubtful; see the notes after them.", "structure": {"cell": {"a": 10.37, "c": 10.238}, "sites": [["Cs", "8f", 0.25, 0.25, 0.25], ["K", "2a", 0, 0, 0], ["Cr", "2b", 0, 0, 0.5], ["Cr", "4c", 0, 0.5, 0], ["Cl", "4d", 0, 0.5, 0.25], ["Cl", "4e", 0, 0, 0.2747], ["Cl", "8i", 0.2765, 0, 0], ["Cl", "8j", 0.2642, 0.5, 0]], "relaxed_in": "r²SCAN+U+rVV10 (U = 1 eV on Cr)", "starting_structure": "a calculated one from the Alexandria database"}, "values": {"electron_mass_mₑ": 0.79, "electron_masses_by_direction_mₑ": {"in the ab plane": 1.3, "along c": 0.44}, "electron_density_of_states_mass_mₑ": 0.62, "effective_density_of_conduction_states_at_300_K_per_cm3": 1.2e+19, "distance_to_the_next_conduction_band_of_its_spin_eV": 0.93, "distance_to_the_conduction_bottom_of_the_other_spin_eV": 2.32, "hole_mass_mₑ": 0.47, "hole_masses_by_direction_mₑ": {"in the ab plane": 0.34, "along c": 2.2}, "hole_density_of_states_mass_mₑ": 0.63, "effective_density_of_valence_states_at_300_K_per_cm3": 1.2e+19, "distance_to_the_next_valence_band_of_its_spin_eV": 0.22, "distance_to_the_valence_top_of_the_other_spin_eV": 1.98}, "ground_state": {"method": "r²SCAN+U+rVV10", "program": "dft", "energy_above_hull_meV_per_atom": 8, "magnetic_order": "ferromagnetic"}, "notes_on_the_results": {"notes": ["The gap of these bands, 0.29 eV, is well under HSE06's, 1.44, but HSE06 can overstate the gaps of such compounds, so either may be the nearer.", "The real crystal may be a metal, without these band edges.", "The remaining notes are on the crystal's structure and ground state.", "The crystal's relaxation began in space group Im-3m with 20 atoms in the primitive cell, and didn't keep that symmetry.", "The gap depends on the magnetic order: on the k-points of the final runs in r²SCAN+U+rVV10, an order with opposed spins at +8.2 meV per Cr has a gap about 0.7 eV wider than the given order's."]}, "run_times": {"this_property": ["r²SCAN+U+rVV10 single point with band energies, 6 runs (20 atoms, 72 k-points, spin-polarised): from 37 s (bands at 17 k-points) to 3.1 min (bands at 320 k-points) on 16 vCPUs (Intel Xeon), summing to 11 min.", "BoltzTraP2, band interpolation and Boltzmann transport (20 atoms, 3 bands, 532 irreducible k-points): 9 s on 4 vCPUs (AMD EPYC).", "Together these used 3.1 vCPU-hours."]}}